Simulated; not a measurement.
{"formula": "Ba4SrLa3Te8", "space_group": "R-3m", "property": "plasma frequency and Fermi velocity", "method": {"name": "r²SCAN+rVV10", "program": "The DFT code and BoltzTraP2 26.3.1", "known_error": "In our tests on 28 metals, its plasma frequencies missed the measured ones by 13% in the median and were mostly too high, most of all in the magnets Fe and FeSn, at 1.7 and 2.6 times the measured."}, "notes": ["BoltzTraP2 interpolated the bands from 765 irreducible k-points. The sums over the Fermi surface are at 300 K, without spin–orbit coupling. The plasma frequency is Drude's, unscreened. All electrons are taken to have one mean free path λ, which isn't calculated. Correlations that make electrons heavier are left out."], "structure": {"cell": {"a": 9.461, "c": 23.601}, "sites": [["Ba", "3a", 0, 0, 0], ["Ba", "9e", 0.5, 0, 0], ["Sr", "3b", 0, 0, 0.5], ["La", "9d", 0.5, 0, 0.5], ["Te", "6c", 0, 0, 0.2434], ["Te", "18h", 0.1651, 0.8349, 0.0896]], "relaxed_in": "r²SCAN+rVV10", "starting_structure": "a calculated one from the Alexandria database"}, "values": {"plasma_frequency_eV": 3.16, "rms_fermi_velocity_1e5_m_per_s": 6.09, "resistivity_times_mean_free_path_1e-16_ohm_m2": 30.7, "lowest_plasma_frequency_eV": 3.15, "highest_plasma_frequency_eV": 3.16, "resistivity_times_mean_free_path_along_best_axis_1e-16_ohm_m2": 30.7, "resistivity_times_mean_free_path_along_worst_axis_1e-16_ohm_m2": 30.8}, "ground_state": {"method": "r²SCAN+rVV10", "program": "dft", "energy_above_hull_meV_per_atom": 28, "magnetic_order": "none"}, "notes_on_the_results": {"notes": ["The plasma frequency is 3.16 eV in the ab plane and 3.15 along c, with a root mean square of 3.16. On their own k-mesh, these sums have 0.39 states per eV and atom at the Fermi level.", "The resistivity times λ is 30.7 × 10⁻¹⁶ Ω m² in the ab plane and 30.8 along c, with a harmonic mean of 30.7."]}, "run_times": {"this_property": ["r²SCAN+rVV10 single point with band energies, 9 runs (16 atoms, 108 k-points): from 18 s (bands at 19 k-points) to 2.9 min (bands at 765 k-points) on 16 vCPUs (Intel Xeon), summing to 14 min.", "BoltzTraP2, band interpolation and Boltzmann transport, 5 runs (16 atoms): from 3 s (4 bands, 19 irreducible k-points) to 6 s (6 bands, 765 irreducible k-points) on 4 vCPUs (AMD EPYC), summing to 18 s.", "Together these used 3.9 vCPU-hours."]}}